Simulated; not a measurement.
{"property": "XPS core-level shifts at a defect", "host": "rutile TiO₂", "formula": "TiO2", "space_group": "P4_2/mnm", "defect": "Cu on a site of Ti", "symbol": "Cu_Ti(-3)", "charge": -3, "series": ["Core-level shifts of the host's atoms around a guest on a site of Ti in rutile TiO₂"], "method": "Every value is calculated by DFT, and not measured, in the plane-wave PAW program VASP 6.6.1. The cell has 144 sites, on a lattice from r²SCAN in our DFT code, with one mean-value k-point, a cutoff of 410 eV, a finer grid for the density than usual and the PAW files Cu, O and Ti_sv. The start is the lowest state of this charge in an earlier search of many sites, shapes and spins, in r²SCAN and HSE06. Its relaxation is in the meta-GGA r²SCAN, as a closed shell. That state's bonds, charges and core levels are used to choose at most three atoms, within 5.5 Å of the defect. On that structure, r²SCAN, the screened hybrid HSE06 and the GGA PBEsol give each one's binding energy as the difference of two total energies (ΔSCF), without and with a whole core hole. Its electron leaves the cell, the valence electrons relax, and the atoms and the other core electrons are held. The hole has no spin, and there is no spin–orbit coupling. Such an energy holds a constant of the PAW file, so only its shift is given, from a reference in the same supercell. Our own code aligns each cell with the perfect one by its far atoms' core levels, and takes out the potential of a charged defect's images, as Kumagai and Oba's point charges (Phys. Rev. B 89, 195205) in the crystal's calculated static permittivity. Bader charges are from critic2, with the smooth valence density summed in the whole density's basins, so they can differ from all-electron ones. The warm-ups start from neutral atoms' density, which in a charged cell draws a harmless warning from VASP's mixer (BRMIX).", "definitions": "A positive shift is to a higher binding energy. It's that between two peaks of one sample, with one Fermi level, in the limit of few defects. A defect that moves the Fermi level also moves all the peaks together, which isn't counted. A charged defect's own potential is counted, with no screening by free carriers or by a nearby defect of the other sign. The initial-state part is from the Kohn–Sham core level in the ground state, and the screening part is the rest, which is negative where the electrons screen the hole better than at the reference. The final state is the one that an SCF with a closed shell reached, and there are no satellites, widths or intensities. Few atoms lie beside a dilute defect, so a shift doesn't show that its peak could be seen. A small v is a vacancy.", "lab_check": "This method missed its lab check, whose mark was a mean miss of 25%. On 36 shifts of a host's atom with one or two known bonds changed, r²SCAN's mean miss was 0.63 eV, or 56% of the measured shifts' mean size (59% in HSE06 and 52% in PBEsol). Of the 34 that were measured at 0.3 eV or more, it gave 33 the right sign and 1 almost no shift, but it gave the smaller shift of Si–H in silicon the wrong sign. All are lines of O, C, Si, Ge or As, so no metal's line was checked, and none was measured at a lone defect in a bulk crystal. They are of the same bond at a surface, at an interface or in a film, where its strain, screening and charge differ. Our shift was too large in 13 of the 14 where our defect was charged (mostly O–H), and too small in 15 of the 22 where it was neutral. On 6 shifts between two forms of a guest, mostly in heavily doped or implanted samples, r²SCAN's mean miss was 2.55 eV (89%), with every sign right. Most of that miss is from two shifts in SiO₂ between forms of opposite charge, which it made about 2.5 times too large.", "known_error": "In our tests in r²SCAN, a cell about twice as large moved 35 shifts at 16 charged defects by a mean 0.02 eV (1.5% of their mean size) and at most 0.08, and 12 shifts at 6 neutral ones by a mean 0.04 eV (6%) and at most 0.15, at a deep defect in silicon. A cutoff of 600 eV with harder PAW files for the light elements moved 20 shifts by a mean 0.01 eV (0.7%). Like atoms' core levels in the perfect cells differ by up to 0.04 eV, and mostly by under 0.01, so a shift of under 0.1 eV means little. Searching 47 defects again, with three times the random moves, found a state that was over 0.1 eV lower at 5 of their 154 stable charges (3%), all in oxides.", "notes": ["Cu's own line isn't given, as this defect is the reference for Cu's other forms in this crystal."], "lines": [{"line": "O 1s", "atom": "O2", "which": "the O whose bonds the defect changes most, or one of several such, which is on or near a site of its own, 2.0 Å from the nearest part of the defect", "neighbours_in_r²SCAN": "2 Ti at 1.87 Å and 1 Cu at 2.01 Å", "Bader_charge_in_r²SCAN_e": -1.1, "against": "the line of O in the perfect crystal", "shift_eV": {"r²SCAN": 0.12, "HSE06": 0.0, "PBEsol": 0.19}, "agreement_between_methods": "The three methods don't settle the sign, as at least one is within 0.1 eV of zero. They span 0.19 eV, or 184% of their mean size.", "parts_in_r²SCAN_eV": {"initial_state": 0.15, "screening": -0.03}, "alignment_and_images_included_in_r²SCAN_eV": 0.01, "reference_sites_in_r²SCAN": [{"neighbours": "3 Ti at 1.95 to 1.98 Å", "Bader_charge_e": -1.17}]}, {"line": "Ti 2p", "atom": "Ti19", "which": "of the Ti at and around the defect, the one with the largest initial-state shift, which is on or near a site of its own, 3.5 Å from the nearest part of the defect", "neighbours_in_r²SCAN": "6 O at 1.84 to 2.05 Å", "Bader_charge_in_r²SCAN_e": 2.31, "against": "the line of Ti in the perfect crystal", "note": "With the hole the lowest empty level lies only 0.05 eV in r²SCAN and 0.04 eV in PBEsol above the highest filled one, at this k-point, and the far atoms feel only part of the charge that they do of a hole in the perfect crystal (65% in PBEsol). So some charge may have fallen towards that hole, or another final state may lie close by, and this shift is less sure.", "shift_eV": {"r²SCAN": -0.77, "PBEsol": -0.61}, "no_value": {"HSE06": "A run crashed, or passed its limit of time or memory."}, "agreement_between_methods": "The two methods agree on the sign. They span 0.16 eV, or 23% of their mean size.", "parts_in_r²SCAN_eV": {"initial_state": -0.35, "screening": -0.42}, "alignment_and_images_included_in_r²SCAN_eV": 0.01, "reference_sites_in_r²SCAN": [{"neighbours": "6 O at 1.95 to 1.98 Å", "Bader_charge_e": 2.35}]}], "structure_in_r²SCAN": {"shape": "One Cu lies on a 6-fold site of Ti, with 6 O at 2.01 to 2.10 Å.", "largest_force_eV_per_Å": 0.02, "triplet_above_the_closed_shell_at_this_structure_and_k_point_eV": 0.86, "nearest_and_most_shifted_atoms": {"columns": "atom, x, y and z (Å from the defect's middle), Bader charge (e), and initial-state shift (eV; O 1s and Ti 2p) from its own site in the perfect crystal, or for one of the defect's own atoms from its reference", "rows": ["Cu1 0.000 0.000 0.000 +1.08 –", "O2 -1.420 -1.423 0.000 -1.10 +0.15", "O3 1.424 1.421 0.000 -1.10 +0.15", "O4 -0.957 0.957 1.607 -1.11 -0.12", "O5 -0.957 0.958 -1.607 -1.11 -0.12", "O6 0.960 -0.960 -1.606 -1.11 -0.12", "O7 0.960 -0.960 1.607 -1.11 -0.12", "Ti8 0.003 0.001 -2.884 +2.33 -0.33", "Ti9 0.002 -0.001 2.885 +2.33 -0.33", "O10 -3.195 1.395 0.000 -1.19 +0.01", "O11 -1.393 3.197 0.000 -1.19 +0.01", "O12 3.199 -1.397 0.001 -1.19 +0.01", "O13 1.397 -3.200 0.000 -1.19 +0.01", "Ti14 -2.252 2.258 1.469 +2.31 -0.35", "Ti15 -2.254 2.257 -1.468 +2.31 -0.35", "Ti16 -2.264 -2.268 -1.436 +2.30 -0.30", "Ti17 2.268 2.265 1.437 +2.30 -0.30", "Ti18 2.256 -2.259 -1.468 +2.31 -0.35", "Ti19 2.257 -2.258 1.469 +2.31 -0.35"]}, "primitive_cell_Å": ["0.0000 0.0000 2.9532", "4.5962 0.0000 0.0000", "0.0000 4.5962 0.0000"], "supercell_matrix": [[3, 0, 2], [-3, 2, 0], [-3, 0, 2]], "nearest_image_Å": 12.8}, "run_times": ["r²SCAN relaxation in VASP, with core levels and a triplet's single point (144 atoms): 1,722 s on 16 vCPUs (AMD EPYC).", "r²SCAN relaxation of the perfect cell in VASP, with core levels (144 atoms): 301 s on 16 vCPUs (AMD EPYC).", "r²SCAN single point in VASP, and its Bader charges in critic2, 2 runs (144 atoms): 515 to 853 s each on 16 vCPUs (AMD EPYC, Intel Xeon).", "r²SCAN single points without a core hole and with each, in VASP, from a semilocal warm-up, 3 runs (144 atoms): 491 to 2,659 s each on 16 vCPUs (AMD EPYC, Intel Xeon).", "HSE06 single point without a core hole, in VASP, from a semilocal warm-up, 2 runs (144 atoms): 1,464 to 1,616 s each on 16 vCPUs (AMD EPYC, Intel Xeon).", "HSE06 single point with a core hole, in VASP, from a semilocal warm-up, 3 runs (144 atoms): 1,479 to 5,541 s each on 16 vCPUs (AMD EPYC).", "PBEsol single points without a core hole and with each, in VASP, from a semilocal warm-up, 3 runs (144 atoms): 307 to 1,313 s each on 16 vCPUs (AMD EPYC).", "PBEsol single point without a core hole, in VASP, from a semilocal warm-up (144 atoms): 177 s on 16 vCPUs (Intel Xeon).", "HSE06 single point in VASP, with no result as it passed its time limit: 25,204 s on 16 vCPUs (AMD EPYC)."]}